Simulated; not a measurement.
{"formula": "In2GaAlTe4", "space_group": "C2", "property": "relaxed structure and formation energy", "method": {"name": "r²SCAN+rVV10", "program": "dft"}, "notes": ["A learned potential took the relaxation's first steps, and DFT finished it. No distortion of lower symmetry was looked for, except any that an order of spins or orbitals brings, so the crystal may be unstable against one.", "The values with spin–orbit coupling rest on a further run, with no atom moved. All the others leave it out.", "The hull is built from a list of measured and predicted phases of these elements, in the same method. Most of those were relaxed by a learned potential and then loosely by DFT, which in a few left the potential's cell as it was.", "A label such as In1 counts that element's sites, in the structure's order.", "The formation energy is relative to fcc In, α-Ga, fcc Al and trigonal Te.", "Our list of phases has no other structure of this formula, so none was compared.", "Without spin–orbit coupling, a narrow gap in r²SCAN+rVV10 of a compound of Sb, Te, Hg or Tl can be too wide as well as too narrow."], "caution": "Some of these results are doubtful; see the notes after them.", "structure": {"cell": {"a": 8.89, "b": 10.439, "c": 7.126, "beta": 128.2}, "sites": [["In", "2a", 0, 0, 0], ["In", "2b", 0, 0.2508, 0.5], ["Ga", "2a", 0, 0.4194, 0], ["Al", "2b", 0, 0.6703, 0.5], ["Te", "4c", 0.2071, 0.5295, 0.429], ["Te", "4c", 0.2175, 0.7795, 0.9253]], "relaxed_in": "r²SCAN+rVV10", "before_relaxation": {"source": "a calculated one from the Alexandria database", "space_group": "C2", "cell": {"a": 9.61, "b": 10.143, "c": 7.454, "beta": 130.08}, "sites": [["In", "2a", 0, 0, 0], ["In", "2b", 0, 0.2514, 0.5], ["Ga", "2a", 0, 0.4165, 0], ["Al", "2b", 0, 0.6674, 0.5], ["Te", "4c", 0.1945, 0.5308, 0.426], ["Te", "4c", 0.2267, 0.7794, 0.9214]]}}, "values": {"formation_energy_eV_per_atom": -0.322, "energy_above_hull_meV_per_atom": 118, "cohesive_energy_eV_per_atom": 3.08, "band_gap_eV": 0.53, "gap_is_direct": false, "least_direct_gap_eV": 0.64, "density_g_per_cm3": 5.35, "volume_Å3_per_atom": 32.48, "magnetic_order": "none", "formation_energy_with_spin_orbit_eV_per_atom": -0.313, "band_gap_with_spin_orbit_eV": 0.46, "least_direct_gap_with_spin_orbit_eV": 0.55, "dimensions_of_bonding": 3, "is_polar": true, "nearest_neighbours_Å": {"Al–Te": 2.64, "Ga–Te": 2.66, "In–Te": 3.21}, "neighbours": {"In1": "6 Te (2 at 3.21, 2 at 3.25 and 2 at 3.67 Å)", "In2": "6 Te (2 at 3.23, 2 at 3.28 and 2 at 3.64 Å)", "Ga": "4 Te at 2.66 Å [GaTe₄ tetrahedron, angles 96 to 129°]", "Al": "4 Te at 2.64 Å [AlTe₄ tetrahedron, angles 97 to 129°]", "Te1": "1 Al at 2.64 Å, 1 Ga at 2.66 Å (Al–Te–Ga 113°) and 3 In (1 at 3.21, 1 at 3.28 and 1 at 3.64 Å)", "Te2": "1 Al at 2.64 Å, 1 Ga at 2.66 Å (Al–Te–Ga 113°) and 3 In (1 at 3.23, 1 at 3.25 and 1 at 3.67 Å)"}, "shortest_distances_of_other_pairs_Å": {"In–Ga": 3.97}, "lowest_mixture_of_other_formulas": [{"formula": "InTe", "space_group": "R3m", "share_of_atoms": 0.375, "formation_energy_eV_per_atom": -0.439, "structure_is_by_analogy": true}, {"formula": "Ga2AlTe3", "space_group": "C2/m", "share_of_atoms": 0.375, "formation_energy_eV_per_atom": -0.434, "structure_is_from": "OQMD"}, {"formula": "InAlTe2", "space_group": "I4/mcm", "share_of_atoms": 0.25, "formation_energy_eV_per_atom": -0.451, "structure_is_from": "Alexandria"}], "energy_above_that_mixture_meV_per_atom": 118}, "notes_on_the_results": {"notes": ["With a gap as narrow as this crystal's, r²SCAN+rVV10 can put the wrong valley lowest, as it does in Ge.", "In a separate calculation of its elastic constants at 0 K, a strain lowered the structure's energy, so it came out mechanically unstable. These values are for it undistorted.", "Through its 6 Te, In1 shares edges with 4 In, 1 Ga and 2 Al, and corners with 4 In (In–Te–In 164°), 4 Ga and 2 Al. Through its 6 Te, In2 shares edges with 4 In, 2 Ga and 1 Al, and corners with 4 In (In–Te–In 164°), 2 Ga and 4 Al. Through its 4 Te, Ga shares edges with 3 In, and corners with 6 In and 4 Al. Through its 4 Te, Al shares edges with 3 In, and corners with 6 In and 4 Ga.", "No moments survive from a start with parallel spins.", "The band gap is indirect, from a point near k = (0, 0.67, 0) to a point near k = (0.04, 0.59, −0.29). The least direct gap lies at a point near k = (0.82, 0, −0.65). Here k is in the reciprocal axes of the conventional cell."], "on_the_method": {"known_error": "On compounds with a large volume per atom in our tests, it missed measured formation enthalpies by 0.06 eV per atom and volumes by 1.7% on average. Its competing phases and elements may have used any of our builds. Put on one zero, their energies agreed within 0.13 meV per atom in nine of ten, but about one magnetic run in fifty ended in another state."}}, "run_times": {"relaxation_and_ground_state": ["The learned potential PET-MAD, first guess at the structure, which DFT may not use (8 atoms): 13 s on 4 vCPUs (AMD EPYC).", "r²SCAN+rVV10 single point, 3 runs (8 atoms): from 10 s (48 k-points) to 27 s (168 k-points) on 4 vCPUs (AMD EPYC), summing to 54 s.", "r²SCAN+rVV10 relaxation (8 atoms, 75 k-points, 9 steps): 17 s on 16 vCPUs (AMD EPYC).", "r²SCAN+rVV10 single point with band energies, 3 runs (8 atoms, 90 k-points): from 9 s (bands at 67 k-points) to 23 s (bands at 148 k-points) on 16 vCPUs, summing to 41 s.", "r²SCAN+rVV10+SOC single point with band energies (8 atoms, 48 k-points, bands at 14 k-points): 13 s on 16 vCPUs (AMD EPYC).", "Together these used 23 vCPU-minutes."]}}